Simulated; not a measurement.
{"formula": "CaCo2Ga3", "space_group": "Cmcm", "property": "magnetic moments under pressure", "method": {"name": "r²SCAN, from cells of slightly less and more volume with the shape and atoms relaxed, at 0 K", "program": "dft", "known_error": "In our tests of r²SCAN on three strongly magnetic metals, the net moment's fall with pressure was within 12% of the measured one in two of them, but three times too small in YFe₂, and in 29 crystals whose d ln m/d ln V was 1 or more, another meta-GGA found no magnetic order in half, and typically differed by a factor of two in the rest."}, "notes": ["The remaining notes are on the crystal's structure and ground state.", "r²SCAN puts the magnetic metals Cr, Fe and Co too low in energy beside many of their compounds, so one that has been made can seem unstable, most of all where that element is among its competing phases.", "r²SCAN can give a metal moments that are too large, or that the real one lacks, and can choose the wrong order."], "caution": "Some of these results are doubtful; see the notes after them.", "values": {"log_moment_slope_with_log_volume": 1.09, "hydrostatic_bulk_modulus_GPa": 91.5}, "structure": {"cell": {"a": 9.813, "b": 8.093, "c": 4.949}, "sites": [["Ca", "4c", 0, 0.1635, 0.25], ["Co", "8e", 0.2862, 0, 0], ["Ga", "4c", 0, 0.5574, 0.25], ["Ga", "8g", 0.1922, 0.7724, 0.25]], "relaxed_in": "r²SCAN", "starting_structure": "a calculated one from the Materials Project"}, "ground_state": {"method": "r²SCAN", "program": "dft", "energy_above_hull_meV_per_atom": 25, "magnetic_order": "antiferromagnetic"}, "notes_on_the_results": {"notes": ["With 2% less and more volume (steps of 0.02 in ln V), and the shape and atoms relaxed, in the same magnetic order, the pressure changes by +1.91 and −1.75 GPa, which is a bulk modulus of 91.5 GPa. Each 1% of volume changes a by 0.49%, b by 0.29% and c by 0.22%.", "The integral of the spin density's size, which is 0.57 μB per atom, changes by −2.21% when squeezed and by +2.14% when stretched, so d ln m/d ln V is 1.09.", "Its elastic constants didn't settle whether the structure is mechanically stable, and these results are for it with its symmetry kept."]}, "run_times": {"this_property": ["r²SCAN relaxation in a fixed cell, 8 runs (24 atoms, 240 k-points, spin-polarised): from 39 s (2 steps) to 92 s (4 steps) on 16 vCPUs (AMD EPYC), summing to 9.0 min."]}}